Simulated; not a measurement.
{"formula": "PtSe", "space_group": "P4_2/mmc", "property": "infrared spectrum", "method": {"name": "r²SCAN, from the harmonic vibrations at Γ and the Born charges", "program": "dft", "known_error": "In our tests of r²SCAN on 200 measured infrared and Raman lines of 41 crystals, half of the frequencies were within 1.6% and nine in ten within 7%, soft ones worst, but no intensity was compared with a measurement."}, "notes": ["Only a few kinds of bond are examined in naming a mode's motion, so it may also stretch others.", "The lines are at their harmonic, transverse frequencies. Stability away from Γ wasn't calculated. Intensities are areas, averaged over directions and for a mole of the formula as it's written. A relative one has the largest as 100, and is null where symmetry forbids the line. Brackets give the direction of the field that is absorbed. Only the main shares of the kinetic energy are given.", "The remaining notes are on the crystal's structure and ground state.", "The ground state's two gaps alone don't show whether spin–orbit coupling has inverted the bands."], "caution": "Some of these results are doubtful; see the notes after them.", "structure": {"cell": {"a": 3.669, "c": 6.432}, "sites": [["Pt", "2c", 0, 0.5, 0], ["Se", "2e", 0, 0, 0.25]], "relaxed_in": "r²SCAN", "starting_structure": "a calculated one, made by putting other elements into a structure from the Materials Project or the Crystallography Open Database and relaxing it with the learned potential PET-OMat"}, "values": {"infrared_active_lines": 3, "strongest_line_cm-1": null}, "ground_state": {"method": "r²SCAN", "program": "dft", "energy_above_hull_meV_per_atom": 17, "magnetic_order": "none"}, "notes_on_the_results": {"notes": ["In r²SCAN the gap is only 0.20 eV, under the 0.3 eV that we ask of an infrared spectrum. So the spectrum's numbers are only as calculated, and none but the number of lines counts as a value.", "By symmetry, the optical modes are B1g + Eg, seen in Raman spectra alone; A2u + 2Eu, seen in infrared spectra alone; and B2u, seen in neither.", "The Born charges, as means over directions and each element's atoms, are −0.90 for Pt and 0.90 for Se. A line's dipole needn't follow from the mean Born charges, since their principal values run from −2.46 to 0.68 for Pt.", "Spin–orbit coupling may invert the bands, and these values, which leave it out, could then be far off.", "The remaining notes are on the crystal's structure and ground state.", "In r²SCAN, a gap as narrow as this crystal's is often half the real one, or less."]}, "run_times": {"this_property": ["r²SCAN DFPT Γ-point phonons, permittivity and Born charges with their ground state (4 atoms, 392 k-points, further k-points of its own for the field's response): 27 s on 16 vCPUs (AMD EPYC)."]}}